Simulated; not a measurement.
{"material": "amorphous Y₀.₉Hf₀.₁O₁.₅₅ on SiGe₃", "family": "amorphous insulators on silicon, germanium and other cubic channels", "design": {"channel": "SiGe3", "host": "Y", "guest": "Hf", "share": 0.1, "nitrogen": 0}, "what": "one periodic stack of partly crystallised Y₀.₉Hf₀.₁O₁.₅₅ and SiGe₃(001), with two interfaces", "formula": "Hf5Y42Ge64O89Si24", "method": "A stack is periodic, with two abrupt interfaces on SiGe₃(001), and has no native oxide, interlayer, hydrogen or fixed charge. The insulator has just enough extra anions to take the electrons of the faces' cut bonds. The channel is an unstrained, ordered cell of eight atoms, and not a random alloy. The insulator was melted and quenched between the faces by the learned potential PET-MAD, with every mass set to 25 u, under restraints that keep the channel whole, its back bonds free of anions, the anions apart and the film unpolarised. Then r²SCAN relaxed it for up to about eight steps at one k-point, with the channel's inner planes held, and lined up the two sides by the potentials at their atoms. The insulator's edges are medians over 6 cells of the glass alone, which PET-MAD quenched and r²SCAN relaxed. They are from PBE0 with 1/ε∞ of exact exchange, in one snapshot of PET-MAD's zero-point and 300 K vibrations. The channel's edges are HSE06's at r²SCAN's lattice, with the valence edge raised as spin–orbit coupling raises r²SCAN's. The code is our DFT code, but for the channel's lattice and spin–orbit shift and the glass's ε∞, which are VASP's.", "check_against_measurements": {"summary": "This method failed its check, against internal photoemission from one group on 12 channels and photoemission from seven groups on silicon. Between channels, a change in the insulator's conduction edge over the channel's valence edge was 0.68 eV off (root mean square), where 0.5 was allowed and predicting no change gives 0.70. A change of insulator was 0.69 eV off for electrons, against 0.64, and 0.87 for holes, against 0.92. Without silica, both were about twice as far off as predicting no change. Against internal photoemission, the conduction edges of insulators other than silica lay 0.5 eV too low on silicon, on average, and 0.5 eV too high on germanium. Barriers for holes were 0.7 eV too high on average, and Al₂O₃'s and HfO₂'s on silicon 0.9 to 2.3 eV too high. Nine of the alloy channels weren't compared, SiGe among them. The channel's gap, which the barrier for electrons subtracts, is unchecked, as are the density, the permittivity and the bonds.", "properties": {}}, "caveats": ["The potential feels no long-range field, and it sets where the ions near the interface end up, and so the interface's dipole. Melting eight pairs again in r²SCAN moved their mean barriers by up to 0.7 eV, and the standard errors leave that out.", "A stack has a gap if r²SCAN gives it over 0.3 eV at its one k-point. The others are averaged in, and the mean is unsound if they are the majority.", "By our own rule, a cell is partly crystallised if its cations' strongest Bragg peak is over half a perfect crystal's. Glassy ones have 0.15 to 0.4 of it, and some lie between.", "The hybrid's gaps of these glasses can miss those of real films by about 2 eV either way. Silica's is 9.9 eV against a measured 8.9 (Afanas'ev and Stesmans, 2000)."], "this_stack": {"electron_barrier_ev": 2.317, "hole_barrier_ev": 2.612, "r2scan_gap_at_one_k_point_ev": 1.124}, "mean_of_all_stacks": {"electron_barrier_ev": 2.135, "hole_barrier_ev": 2.794, "percent_with_a_gap": 80.0}, "partly_crystallised": true, "strongest_bragg_peak_of_the_cations": 0.508, "mean_atom_of_the_channel_faces": {"bonds_to_insulator_anions": 2.0, "bonds_to_insulator_cations": 0.0, "bonds_along_the_face": 0.0, "share_with_under_four_bonds": 0.0}, "largest_force_left_ev_angstrom": 0.227, "quench_ps": 13.8, "structure_from_learned_potential": {"lattice_angstrom": [[11.229, 0.0, 0.0], [0.0, 11.229, 0.0], [0.0, 0.0, 33.145]], "sites_fractional": [["Ge", 0.0251, 0.0344, 0.4299], ["Ge", 0.2493, 0.2397, 0.4282], ["Ge", 0.9879, 0.4764, 0.4305], ["Ge", 0.269, 0.7782, 0.4266], ["Ge", 0.4867, 0.9828, 0.4266], ["Ge", 0.7641, 0.2737, 0.4202], ["Ge", 0.5231, 0.5006, 0.4186], ["Ge", 0.7324, 0.7352, 0.4241], ["Ge", 0.3742, 0.1207, 0.3828], ["Ge", 0.368, 0.6228, 0.3844], ["Ge", 0.878, 0.1248, 0.3828], ["Ge", 0.883, 0.6228, 0.3851], ["Si", 0.1315, 0.3774, 0.3851], ["Si", 0.1328, 0.8909, 0.3839], ["Si", 0.6343, 0.377, 0.3745], ["Si", 0.6259, 0.8777, 0.3818], ["Si", 0.2508, 0.0025, 0.339], ["Si", 0.2475, 0.4989, 0.3411], ["Si", 0.751, 0.9996, 0.3407], ["Si", 0.758, 0.5063, 0.3384], ["Ge", 0.0057, 0.2534, 0.3409], ["Ge", 0.0055, 0.7567, 0.3427], ["Ge", 0.5, 0.2483, 0.3395], ["Ge", 0.499, 0.7497, 0.3409], ["Ge", 0.1264, 0.1236, 0.2964], ["Ge", 0.3736, 0.3764, 0.2964], ["Ge", 0.1264, 0.6236, 0.2964], ["Ge", 0.3736, 0.8764, 0.2964], ["Ge", 0.6264, 0.1236, 0.2964], ["Ge", 0.8736, 0.3764, 0.2964], ["Ge", 0.6264, 0.6236, 0.2964], ["Ge", 0.8736, 0.8764, 0.2964], ["Ge", 0.0014, 0.9986, 0.2531], ["Ge", 0.2486, 0.2514, 0.2531], ["Ge", 0.0014, 0.4986, 0.2531], ["Ge", 0.2486, 0.7514, 0.2531], ["Ge", 0.5014, 0.9986, 0.2531], ["Ge", 0.7486, 0.2514, 0.2531], ["Ge", 0.5014, 0.4986, 0.2531], ["Ge", 0.7486, 0.7514, 0.2531], ["Ge", 0.3736, 0.1236, 0.2108], ["Ge", 0.3736, 0.6236, 0.2108], ["Ge", 0.8736, 0.1236, 0.2108], ["Ge", 0.8736, 0.6236, 0.2108], ["Si", 0.1264, 0.3764, 0.2108], ["Si", 0.1264, 0.8764, 0.2108], ["Si", 0.6264, 0.3764, 0.2108], ["Si", 0.6264, 0.8764, 0.2108], ["Si", 0.2486, 0.9986, 0.1694], ["Si", 0.2486, 0.4986, 0.1694], ["Si", 0.7486, 0.9986, 0.1694], ["Si", 0.7486, 0.4986, 0.1694], ["Ge", 0.0014, 0.2514, 0.1694], ["Ge", 0.0014, 0.7514, 0.1694], ["Ge", 0.5014, 0.2514, 0.1694], ["Ge", 0.5014, 0.7514, 0.1694], ["Ge", 0.1264, 0.1236, 0.127], ["Ge", 0.3736, 0.3764, 0.127], ["Ge", 0.1264, 0.6236, 0.127], ["Ge", 0.3736, 0.8764, 0.127], ["Ge", 0.6264, 0.1236, 0.127], ["Ge", 0.8736, 0.3764, 0.127], ["Ge", 0.6264, 0.6236, 0.127], ["Ge", 0.8736, 0.8764, 0.127], ["Ge", 0.9973, 0.0036, 0.0819], ["Ge", 0.2472, 0.2544, 0.0824], ["Ge", 0.9917, 0.509, 0.084], ["Ge", 0.2467, 0.7551, 0.0861], ["Ge", 0.4978, 0.0038, 0.0848], ["Ge", 0.7551, 0.243, 0.0834], ["Ge", 0.5033, 0.4964, 0.0831], ["Ge", 0.7463, 0.7537, 0.0812], ["Ge", 0.3777, 0.1272, 0.0403], ["Ge", 0.366, 0.6239, 0.0454], ["Ge", 0.8663, 0.1147, 0.0347], ["Ge", 0.8672, 0.6268, 0.0362], ["Si", 0.1187, 0.3879, 0.0442], ["Si", 0.136, 0.8879, 0.0438], ["Si", 0.6382, 0.3729, 0.0432], ["Si", 0.6183, 0.8845, 0.0418], ["Si", 0.2698, 0.9902, 0.9985], ["Si", 0.2248, 0.5262, 0.0037], ["Si", 0.7138, 0.005, 0.9929], ["Si", 0.7624, 0.4729, 0.9971], ["Ge", 0.9814, 0.2795, 0.0014], ["Ge", 0.0312, 0.7453, 0.0035], ["Ge", 0.5316, 0.2355, 0.9997], ["Ge", 0.4652, 0.7753, 0.0057], ["O", 0.5418, 0.9784, 0.8641], ["O", 0.0059, 0.7648, 0.5547], ["O", 0.8019, 0.4682, 0.8308], ["O", 0.3524, 0.8764, 0.9841], ["Y", 0.3545, 0.588, 0.6648], ["Y", 0.5559, 0.2509, 0.7849], ["Y", 0.6479, 0.5933, 0.8327], ["Y", 0.4427, 0.7327, 0.5766], ["O", 0.9684, 0.1309, 0.8234], ["O", 0.5377, 0.0362, 0.4738], ["O", 0.7047, 0.2148, 0.4651], ["Y", 0.0701, 0.4715, 0.8943], ["Y", 0.0089, 0.4468, 0.5387], ["O", 0.7482, 0.9941, 0.5455], ["O", 0.6902, 0.2265, 0.5474], ["O", 0.188, 0.7496, 0.4698], ["Y", 0.6801, 0.3921, 0.5845], ["Y", 0.4907, 0.5176, 0.9406], ["O", 0.0594, 0.4468, 0.7079], ["O", 0.9358, 0.9796, 0.8842], ["O", 0.7486, 0.9198, 0.956], ["O", 0.6836, 0.571, 0.6091], ["O", 0.5069, 0.9285, 0.5638], ["O", 0.7541, 0.7795, 0.4739], ["O", 0.1288, 0.0071, 0.7749], ["Y", 0.137, 0.7298, 0.6026], ["O", 0.351, 0.8343, 0.8815], ["O", 0.949, 0.3102, 0.8817], ["O", 0.0928, 0.4818, 0.8306], ["O", 0.3668, 0.9209, 0.7949], ["Hf", 0.0566, 0.9622, 0.8276], ["O", 0.8044, 0.503, 0.5394], ["O", 0.4032, 0.7338, 0.7223], ["O", 0.4704, 0.3023, 0.9554], ["O", 0.0234, 0.8206, 0.9566], ["O", 0.4944, 0.0064, 0.7278], ["O", 0.5849, 0.7066, 0.5331], ["O", 0.1227, 0.1541, 0.4475], ["O", 0.3374, 0.4748, 0.811], ["Y", 0.1093, 0.8676, 0.5119], ["O", 0.6022, 0.2668, 0.6275], ["O", 0.6476, 0.2363, 0.7285], ["Y", 0.995, 0.6692, 0.8257], ["O", 0.7157, 0.7916, 0.8717], ["O", 0.7152, 0.6722, 0.7773], ["O", 0.2314, 0.5984, 0.8955], ["O", 0.6652, 0.8291, 0.7082], ["Y", 0.2257, 0.3327, 0.7011], ["O", 0.3871, 0.1643, 0.817], ["O", 0.0671, 0.9068, 0.6329], ["O", 0.2297, 0.0681, 0.9601], ["O", 0.32, 0.2573, 0.4753], ["O", 0.8662, 0.377, 0.4426], ["Y", 0.1806, 0.7804, 0.724], ["O", 0.8738, 0.3891, 0.9829], ["O", 0.1753, 0.6768, 0.6679], ["O", 0.3203, 0.5864, 0.5975], ["Y", 0.5348, 0.8321, 0.7652], ["O", 0.2092, 0.1314, 0.5878], ["O", 0.8821, 0.0181, 0.7212], ["O", 0.3471, 0.3817, 0.6506], ["O", 0.5023, 0.7091, 0.9592], ["O", 0.3798, 0.0098, 0.629], ["Y", 0.8702, 0.8184, 0.9133], ["O", 0.4806, 0.6841, 0.8064], ["Y", 0.5379, 0.8022, 0.8998], ["O", 0.438, 0.1709, 0.5542], ["Y", 0.0441, 0.1518, 0.8966], ["Y", 0.8304, 0.8118, 0.7519], ["Hf", 0.8538, 0.2955, 0.8298], ["O", 0.8893, 0.3102, 0.7713], ["Hf", 0.3424, 0.0181, 0.566], ["O", 0.192, 0.3787, 0.5495], ["O", 0.0671, 0.2562, 0.9572], ["O", 0.232, 0.0164, 0.5177], ["Y", 0.4493, 0.892, 0.6754], ["Y", 0.6413, 0.5506, 0.5036], ["O", 0.4846, 0.7297, 0.6406], ["Y", 0.7904, 0.4801, 0.7562], ["Y", 0.4436, 0.5473, 0.7574], ["O", 0.9803, 0.7794, 0.7093], ["O", 0.1734, 0.6688, 0.7825], ["O", 0.5934, 0.44, 0.786], ["Y", 0.6228, 0.0883, 0.5918], ["O", 0.5241, 0.4264, 0.4656], ["O", 0.9748, 0.9953, 0.4792], ["O", 0.9571, 0.5828, 0.7673], ["Y", 0.0064, 0.1552, 0.7513], ["Y", 0.1778, 0.7692, 0.913], ["O", 0.1907, 0.0476, 0.863], ["O", 0.2688, 0.9375, 0.7001], ["Y", 0.8413, 0.6666, 0.579], ["Hf", 0.1175, 0.4954, 0.7646], ["Y", 0.3043, 0.6582, 0.8356], ["O", 0.6277, 0.6139, 0.4374], ["O", 0.6925, 0.9497, 0.7808], ["Y", 0.7343, 0.9912, 0.8402], ["O", 0.8375, 0.738, 0.6403], ["Y", 0.8935, 0.9094, 0.6602], ["Y", 0.6277, 0.8895, 0.5109], ["O", 0.2044, 0.2996, 0.892], ["O", 0.3942, 0.2567, 0.7321], ["Y", 0.3528, 0.3915, 0.5818], ["O", 0.2709, 0.8347, 0.5696], ["O", 0.9756, 0.6512, 0.8932], ["O", 0.5281, 0.5145, 0.6958], ["O", 0.9203, 0.8517, 0.8102], ["Y", 0.1659, 0.2004, 0.5225], ["O", 0.1477, 0.1555, 0.7011], ["O", 0.1396, 0.6318, 0.9846], ["O", 0.522, 0.6048, 0.8856], ["Y", 0.6884, 0.0496, 0.7131], ["Y", 0.9725, 0.5957, 0.6738], ["Y", 0.6638, 0.6547, 0.6669], ["O", 0.2945, 0.458, 0.9678], ["Y", 0.2715, 0.2637, 0.9506], ["Y", 0.8308, 0.1418, 0.512], ["O", 0.3962, 0.8617, 0.4447], ["Y", 0.5256, 0.3225, 0.6832], ["O", 0.9776, 0.2548, 0.5306], ["O", 0.2739, 0.5096, 0.7278], ["O", 0.0376, 0.5082, 0.4784], ["Y", 0.3136, 0.0709, 0.7477], ["Y", 0.1907, 0.0452, 0.6469], ["O", 0.7067, 0.1932, 0.8298], ["O", 0.7136, 0.0175, 0.6479], ["Hf", 0.3687, 0.9959, 0.8467], ["O", 0.5257, 0.4266, 0.547], ["O", 0.6729, 0.5125, 0.9624], ["O", 0.1275, 0.8046, 0.8504], ["O", 0.7988, 0.5436, 0.6961], ["O", 0.9949, 0.5659, 0.604], ["O", 0.6264, 0.1163, 0.981], ["Y", 0.2532, 0.3138, 0.8261], ["O", 0.1535, 0.3089, 0.7702], ["Y", 0.5221, 0.2451, 0.4994]]}, "structure_after_r2scan": {"lattice_angstrom": [[11.229, 0.0, 0.0], [0.0, 11.229, 0.0], [0.0, 0.0, 33.145]], "sites_fractional": [["Ge", 0.0164, 0.0225, 0.4274], ["Ge", 0.2386, 0.2303, 0.4261], ["Ge", 0.9816, 0.4695, 0.4285], ["Ge", 0.2672, 0.7701, 0.4237], ["Ge", 0.4843, 0.972, 0.4238], ["Ge", 0.7571, 0.2673, 0.4182], ["Ge", 0.5184, 0.4948, 0.4147], ["Ge", 0.7242, 0.7256, 0.4216], ["Ge", 0.3712, 0.1159, 0.3823], ["Ge", 0.3651, 0.6173, 0.3825], ["Ge", 0.872, 0.1183, 0.3817], ["Ge", 0.88, 0.6192, 0.3847], ["Si", 0.1274, 0.3732, 0.3844], ["Si", 0.132, 0.8858, 0.3828], ["Si", 0.6323, 0.3731, 0.3725], ["Si", 0.623, 0.8701, 0.3797], ["Si", 0.2487, 0.9999, 0.338], ["Si", 0.2441, 0.4948, 0.3398], ["Si", 0.7472, 0.9955, 0.3393], ["Si", 0.7566, 0.5042, 0.3375], ["Ge", 0.0023, 0.2491, 0.3405], ["Ge", 0.0031, 0.7538, 0.3418], ["Ge", 0.4969, 0.2451, 0.3384], ["Ge", 0.4952, 0.7457, 0.3393], ["Ge", 0.1264, 0.1236, 0.2964], ["Ge", 0.3736, 0.3764, 0.2964], ["Ge", 0.1264, 0.6236, 0.2964], ["Ge", 0.3736, 0.8764, 0.2964], ["Ge", 0.6264, 0.1236, 0.2964], ["Ge", 0.8736, 0.3764, 0.2964], ["Ge", 0.6264, 0.6236, 0.2964], ["Ge", 0.8736, 0.8764, 0.2964], ["Ge", 0.0014, 0.9986, 0.2531], ["Ge", 0.2486, 0.2514, 0.2531], ["Ge", 0.0014, 0.4986, 0.2531], ["Ge", 0.2486, 0.7514, 0.2531], ["Ge", 0.5014, 0.9986, 0.2531], ["Ge", 0.7486, 0.2514, 0.2531], ["Ge", 0.5014, 0.4986, 0.2531], ["Ge", 0.7486, 0.7514, 0.2531], ["Ge", 0.3736, 0.1236, 0.2108], ["Ge", 0.3736, 0.6236, 0.2108], ["Ge", 0.8736, 0.1236, 0.2108], ["Ge", 0.8736, 0.6236, 0.2108], ["Si", 0.1264, 0.3764, 0.2108], ["Si", 0.1264, 0.8764, 0.2108], ["Si", 0.6264, 0.3764, 0.2108], ["Si", 0.6264, 0.8764, 0.2108], ["Si", 0.2486, 0.9986, 0.1694], ["Si", 0.2486, 0.4986, 0.1694], ["Si", 0.7486, 0.9986, 0.1694], ["Si", 0.7486, 0.4986, 0.1694], ["Ge", 0.0014, 0.2514, 0.1694], ["Ge", 0.0014, 0.7514, 0.1694], ["Ge", 0.5014, 0.2514, 0.1694], ["Ge", 0.5014, 0.7514, 0.1694], ["Ge", 0.1264, 0.1236, 0.127], ["Ge", 0.3736, 0.3764, 0.127], ["Ge", 0.1264, 0.6236, 0.127], ["Ge", 0.3736, 0.8764, 0.127], ["Ge", 0.6264, 0.1236, 0.127], ["Ge", 0.8736, 0.3764, 0.127], ["Ge", 0.6264, 0.6236, 0.127], ["Ge", 0.8736, 0.8764, 0.127], ["Ge", 0.9994, 0.0021, 0.0816], ["Ge", 0.2476, 0.2537, 0.0826], ["Ge", 0.9938, 0.5065, 0.0843], ["Ge", 0.2484, 0.7547, 0.0849], ["Ge", 0.4973, 0.0017, 0.0836], ["Ge", 0.7545, 0.2451, 0.0838], ["Ge", 0.5022, 0.4985, 0.0829], ["Ge", 0.7457, 0.7538, 0.0813], ["Ge", 0.3723, 0.1256, 0.0389], ["Ge", 0.3708, 0.6279, 0.0422], ["Ge", 0.8717, 0.1221, 0.0355], ["Ge", 0.8691, 0.6249, 0.0373], ["Si", 0.1219, 0.3874, 0.0436], ["Si", 0.1345, 0.8842, 0.0413], ["Si", 0.6351, 0.3729, 0.0431], ["Si", 0.6194, 0.883, 0.0396], ["Si", 0.2644, 0.9892, 0.9956], ["Si", 0.2281, 0.5236, 0.0026], ["Si", 0.7213, 0.0152, 0.9959], ["Si", 0.7636, 0.4743, 0.9985], ["Ge", 0.9838, 0.2857, 0.9991], ["Ge", 0.0319, 0.7362, 0.0024], ["Ge", 0.5295, 0.2332, 0.9997], ["Ge", 0.4674, 0.7788, 0.9989], ["O", 0.5, 0.9093, 0.8371], ["O", 0.9802, 0.7216, 0.549], ["O", 0.7669, 0.3993, 0.8298], ["O", 0.359, 0.8875, 0.9807], ["Y", 0.3227, 0.5514, 0.6587], ["Y", 0.5167, 0.205, 0.7768], ["Y", 0.599, 0.5096, 0.8279], ["Y", 0.4126, 0.7028, 0.5704], ["O", 0.8944, 0.0538, 0.8109], ["O", 0.5367, 0.0215, 0.4713], ["O", 0.6924, 0.2098, 0.4622], ["Y", 0.0428, 0.4226, 0.8897], ["Y", 0.9835, 0.4173, 0.5352], ["O", 0.7207, 0.9611, 0.5448], ["O", 0.6569, 0.1882, 0.5424], ["O", 0.1828, 0.7304, 0.4651], ["Y", 0.6593, 0.3493, 0.5805], ["Y", 0.494, 0.5063, 0.945], ["O", 0.0219, 0.4089, 0.7027], ["O", 0.949, 0.9339, 0.8832], ["O", 0.775, 0.9395, 0.9597], ["O", 0.6723, 0.5185, 0.6092], ["O", 0.4733, 0.8947, 0.5551], ["O", 0.75, 0.7849, 0.4688], ["O", 0.0879, 0.9647, 0.768], ["Y", 0.1085, 0.6893, 0.5975], ["O", 0.3075, 0.7937, 0.8733], ["O", 0.9502, 0.2385, 0.8702], ["O", 0.0778, 0.4443, 0.8258], ["O", 0.3036, 0.8674, 0.7833], ["Hf", 0.0158, 0.914, 0.8215], ["O", 0.7807, 0.468, 0.5357], ["O", 0.3714, 0.6927, 0.7162], ["O", 0.4699, 0.2967, 0.9544], ["O", 0.0105, 0.7964, 0.9539], ["O", 0.4606, 0.969, 0.7259], ["O", 0.5746, 0.6747, 0.5324], ["O", 0.1055, 0.1495, 0.4426], ["O", 0.3235, 0.4159, 0.8067], ["Y", 0.0887, 0.833, 0.5084], ["O", 0.5745, 0.2276, 0.6222], ["O", 0.6133, 0.1933, 0.7216], ["Y", 0.9228, 0.6241, 0.8251], ["O", 0.6919, 0.8044, 0.877], ["O", 0.7201, 0.6117, 0.7916], ["O", 0.1938, 0.5494, 0.8915], ["O", 0.6211, 0.7731, 0.7064], ["Y", 0.1893, 0.2917, 0.6918], ["O", 0.3483, 0.1131, 0.8053], ["O", 0.0371, 0.8623, 0.6271], ["O", 0.2119, 0.0649, 0.9575], ["O", 0.3023, 0.2386, 0.4743], ["O", 0.8552, 0.3759, 0.4386], ["Y", 0.16, 0.7469, 0.7211], ["O", 0.8704, 0.3887, 0.9815], ["O", 0.1432, 0.6379, 0.664], ["O", 0.2904, 0.555, 0.5906], ["Y", 0.488, 0.8017, 0.764], ["O", 0.1701, 0.0849, 0.5805], ["O", 0.851, 0.9971, 0.7076], ["O", 0.3159, 0.3458, 0.6422], ["O", 0.4944, 0.7103, 0.9514], ["O", 0.356, 0.9731, 0.6215], ["Y", 0.8418, 0.8085, 0.9173], ["O", 0.4505, 0.6376, 0.8037], ["Y", 0.5036, 0.7586, 0.8847], ["O", 0.4046, 0.1438, 0.5499], ["Y", 0.0536, 0.1025, 0.9006], ["Y", 0.7868, 0.7378, 0.7457], ["Hf", 0.8239, 0.2289, 0.8249], ["O", 0.8631, 0.2621, 0.7681], ["Hf", 0.3118, 0.9869, 0.5586], ["O", 0.1617, 0.3405, 0.5461], ["O", 0.0605, 0.2682, 0.9521], ["O", 0.2115, 0.9859, 0.5084], ["Y", 0.4346, 0.8584, 0.6693], ["Y", 0.6199, 0.516, 0.5014], ["O", 0.4562, 0.6939, 0.6335], ["Y", 0.7692, 0.4318, 0.7558], ["Y", 0.4042, 0.5109, 0.7506], ["O", 0.9502, 0.7457, 0.7059], ["O", 0.1751, 0.6108, 0.7706], ["O", 0.564, 0.3964, 0.7749], ["Y", 0.5821, 0.0495, 0.5884], ["O", 0.504, 0.4092, 0.4592], ["O", 0.9659, 0.9813, 0.4763], ["O", 0.9351, 0.5397, 0.766], ["Y", 0.9715, 0.1077, 0.7434], ["Y", 0.1257, 0.7209, 0.9033], ["O", 0.1576, 0.0167, 0.8519], ["O", 0.2463, 0.8974, 0.6917], ["Y", 0.8135, 0.63, 0.5762], ["Hf", 0.0906, 0.4517, 0.7591], ["Y", 0.2588, 0.5977, 0.83], ["O", 0.6205, 0.6052, 0.4374], ["O", 0.6676, 0.8947, 0.7695], ["Y", 0.7128, 0.9446, 0.8278], ["O", 0.805, 0.7019, 0.6368], ["Y", 0.8698, 0.8689, 0.6569], ["Y", 0.6075, 0.8587, 0.5074], ["O", 0.1992, 0.2601, 0.8888], ["O", 0.358, 0.2123, 0.7213], ["Y", 0.3265, 0.3579, 0.5753], ["O", 0.2362, 0.8027, 0.5626], ["O", 0.9479, 0.6131, 0.892], ["O", 0.4952, 0.476, 0.6891], ["O", 0.8754, 0.8077, 0.8055], ["Y", 0.1337, 0.1663, 0.5173], ["O", 0.1166, 0.1107, 0.6935], ["O", 0.139, 0.6241, 0.983], ["O", 0.5111, 0.5606, 0.885], ["Y", 0.6561, 0.0061, 0.7101], ["Y", 0.9441, 0.5663, 0.671], ["Y", 0.6288, 0.6144, 0.6634], ["O", 0.2977, 0.4537, 0.967], ["Y", 0.2682, 0.2617, 0.9477], ["Y", 0.8018, 0.1081, 0.5085], ["O", 0.3979, 0.8474, 0.4419], ["Y", 0.4911, 0.2831, 0.6771], ["O", 0.9456, 0.2254, 0.5257], ["O", 0.247, 0.4561, 0.7188], ["O", 0.0267, 0.4941, 0.4775], ["Y", 0.2736, 0.035, 0.7396], ["Y", 0.1643, 0.9991, 0.6402], ["O", 0.6639, 0.1455, 0.8214], ["O", 0.6405, 0.9625, 0.646], ["Hf", 0.3237, 0.9427, 0.8343], ["O", 0.5064, 0.393, 0.5416], ["O", 0.6779, 0.5216, 0.9636], ["O", 0.0861, 0.7466, 0.8381], ["O", 0.7692, 0.5487, 0.7043], ["O", 0.967, 0.5301, 0.601], ["O", 0.6292, 0.1197, 0.981], ["Y", 0.2202, 0.263, 0.8211], ["O", 0.1244, 0.2641, 0.7636], ["Y", 0.5016, 0.2217, 0.4964]]}, "definitions": "The barrier for holes is the channel's valence edge less the insulator's, and that for electrons is the insulator's conduction edge less the channel's. By our own rule, the glass's valence edge passes over one filled level for every 20 anions, which in oxides usually puts it 0.2 to 0.7 eV under the highest, and with nitrogen can put it further. Its conduction edge passes over up to as many empty levels that are spread over fewer than ten atoms.", "run_times": ["r²SCAN and HSE06 on the channel's crystal in our DFT code (8 atoms): 227 s on 16 vCPUs (AMD EPYC).", "melt, quench and vibrations of the glass with PET-MAD, 6 runs (102 atoms): 1,525 to 1,653 s each on 4 vCPUs (AMD EPYC).", "r²SCAN relaxation of the glass in our DFT code, 6 runs (102 atoms): 103 to 610 s each on 16 vCPUs (AMD EPYC, Intel Xeon).", "levels of the glass in our DFT code, once with HSE06 and twice with dielectric-dependent PBE0, 6 runs (102 atoms): 237 to 523 s each on 16 vCPUs (AMD EPYC).", "melt and quench of the insulator on the channel with PET-MAD, 10 runs (224 atoms): 511 to 1,860 s each on 16 vCPUs (AMD EPYC, Intel Xeon).", "r²SCAN relaxation of the stack in our DFT code, 10 runs (224 atoms): 232 to 543 s each on 16 vCPUs (AMD EPYC, Intel Xeon)."]}